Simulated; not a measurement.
{"material": "amorphous Sn₇₈Ga₁₃Zn₉ oxide", "family": "amorphous oxide semiconductors", "design": {"base": "Sn", "second": "Zn", "second_percent": 9, "third": "Ga", "third_percent": 13, "fourth": null, "fourth_percent": 0}, "nominal_atomic_percent": {"Ga": 4.57, "O": 64.85, "Sn": 27.42, "Zn": 3.16}, "method": "One cell of this glass, which learned potentials quenched from the melt and DFT then relaxed. One cell's values scatter about the glass's. Springs kept the hot anions from pairing. So fast a quench leaves more disorder than a real glass has, and the composition may really crystallise or unmix. VASP then calculated the cells in r²SCAN+rVV10 at one k-point, without spin. A cell counts as relaxed if no force is over 0.15 eV/Å. A learned potential proposes how the ions follow a strain or a field, and directions in which it slides are pinned. That can leave one cell's modulus a fifth too high. The moduli are Voigt's averages, an upper bound. Neighbours are counted within 1.32 times the cation's usual distance to its three nearest anions, and their means are over the cations. The mean bond length averages each kind of bond's median. The formation energy is from the elements' crystals and molecules, whose runs had their own cutoff and k-meshes, with no correction. The electrons' responses are plain r²SCAN's. ε∞ is from our DFT code, by perturbation theory on a 3×3×3 mesh, with the cells as VASP had relaxed them. The ions' part of κ is VASP's, with Born charges from a finite field at one k-point. The spectrum is VASP's, of independent electrons on a 3×3×3 mesh, with the empty bands raised by HSE06's shift. Tauc's line is fitted where α is 30,000 to 200,000 per cm, and no gap is given where it ends well below the cells' lowest transitions. The index is at 633 nm, from our DFT code's ε∞, with that spectrum's dispersion.", "check_against_measurements": {"summary": "Against measurements on dense films and bulk glasses of oxides and oxynitrides, this method's mean error, and its root-mean-square error in a change, were: density 1% low and 5% (45 cases); Young's modulus 18% low and 21% (29 cases); index 1% high and 3% (34 cases); dielectric constant κ 3% low and 37% (76 cases); Tauc gap 13% low and 23% (31 cases, and 1 with no value). Over amorphous materials of all sorts, they were 1% high and 2% for 50 bond lengths, and 1% high and 13% for 53 coordination numbers. No formation energy or thermal conductivity was compared. Those cases had ε∞ from VASP's finite field at one k-point, so the index and κ with our DFT code's ε∞ haven't been compared with measurements.", "properties": {"density": {"bar": "met", "least_change_taken_as_resolved": "12%"}, "Young's modulus": {"bar": "missed, with an error in a change of 21% (23% among films), against a bar of 11% and 64% for predicting no change", "least_change_taken_as_resolved": "26%"}, "refractive index": {"bar": "missed, with an error in a change of 4.1% among films, against a bar of 3.5% and 19% for predicting no change", "least_change_taken_as_resolved": "7%"}, "dielectric constant κ": {"bar": "missed, with an error in a change of 37% (45% among films), against a bar of 15% and 90% for predicting no change", "least_change_taken_as_resolved": "57%"}, "mean bond length": {"bar": "missed, with an error in a change of 2.7% among films, against a bar of 2% and 22% for predicting no change", "least_change_taken_as_resolved": "4%"}, "mean coordination number": {"bar": "missed, with an error in a change of 13% (15% among films), against a bar of 10% and 69% for predicting no change", "least_change_taken_as_resolved": "17%"}}}, "atoms_in_the_cell": {"Ga": 6, "O": 66, "Sn": 27, "Zn": 3}, "density_g_per_cm3": 6.534, "youngs_modulus_gpa": 129.767, "mean_coordination": 5.806, "mean_bond_length_angstrom": 2.054, "formation_energy_ev_per_atom": -1.769, "static_dielectric_constant": 15.887, "refractive_index": 2.136, "bulk_modulus_gpa": 137.171, "shear_modulus_gpa": 48.336, "electronic_dielectric_constant": 4.343, "hse06_gap_between_levels_at_gamma_ev": 2.35, "failures": [], "structure_from_the_learned_potential": {"cubic_cell_side_angstrom": 10.761, "positions_angstrom": {"Ga": [[9.37, 5.976, 8.563], [6.593, 6.436, 2.101], [1.047, 6.937, 4.24], [8.86, 9.324, 1.636], [1.438, 9.848, 6.292], [7.438, 1.076, 0.899]], "O": [[2.652, 6.519, 3.342], [1.19, 4.799, 4.512], [0.214, 1.874, 1.608], [5.132, 3.091, 1.597], [3.018, 1.438, 0.553], [6.043, 5.988, 6.786], [8.312, 7.809, 6.12], [5.455, 1.619, 4.557], [8.183, 2.737, 0.242], [5.01, 7.534, 1.939], [2.446, 7.604, 10.146], [10.485, 1.854, 4.287], [0.1, 6.683, 5.836], [0.622, 0.412, 7.208], [8.108, 2.614, 7.459], [6.684, 9.657, 5.509], [9.523, 4.256, 4.435], [1.822, 0.256, 3.228], [7.991, 7.151, 8.83], [1.39, 3.739, 10.696], [10.169, 6.905, 3.291], [9.907, 9.125, 8.198], [5.335, 8.128, 7.751], [0.371, 6.658, 8.71], [5.023, 4.819, 3.907], [8.821, 5.221, 6.933], [3.07, 3.119, 5.788], [6.276, 1.577, 10.206], [9.964, 8.158, 10.722], [1.674, 4.426, 8.25], [4.994, 10.128, 3.125], [10.164, 2.049, 9.372], [2.101, 8.642, 7.58], [10.453, 9.66, 5.424], [9.604, 5.147, 10.251], [1.017, 6.378, 1.045], [7.36, 1.741, 2.72], [4.362, 8.022, 5.233], [8.373, 0.767, 5.438], [6.055, 5.892, 0.234], [7.663, 10.348, 8.218], [4.947, 0.605, 7.821], [4.397, 10.178, 10.199], [7.172, 4.642, 2.077], [6.406, 8.577, 10.184], [8.726, 10.585, 0.118], [4.326, 3.41, 9.872], [8.125, 7.498, 1.551], [8.638, 10.01, 3.367], [3.105, 10.699, 5.65], [7.204, 6.645, 4.047], [6.802, 4.642, 9.009], [0.035, 3.184, 6.668], [2.982, 9.156, 1.77], [10.069, 4.405, 1.854], [2.998, 5.652, 6.225], [7.272, 3.538, 5.152], [3.342, 5.39, 0.529], [4.001, 5.993, 8.588], [10.721, 9.735, 1.986], [1.261, 10.404, 10.072], [2.412, 3.419, 2.801], [2.878, 2.056, 8.193], [5.219, 3.177, 7.187], [1.795, 8.616, 4.742], [6.871, 10.189, 1.662]], "Sn": [[4.265, 1.528, 6.181], [6.257, 3.35, 3.401], [3.283, 9.611, 3.915], [0.356, 3.445, 3.245], [6.953, 4.209, 7.044], [5.158, 9.366, 1.093], [3.198, 3.417, 0.958], [0.832, 8.63, 9.304], [1.485, 0.184, 1.185], [8.413, 8.979, 9.6], [6.326, 7.644, 5.598], [3.585, 4.135, 7.731], [0.885, 2.1, 8.079], [8.717, 9.781, 6.492], [9.82, 6.393, 1.27], [2.933, 7.126, 1.452], [6.026, 6.623, 9.105], [10.534, 10.702, 3.74], [6.826, 0.142, 3.919], [9.112, 2.644, 5.673], [10.166, 3.214, 0.224], [9.072, 6.204, 4.978], [3.165, 4.652, 4.358], [4.279, 1.343, 9.618], [3.577, 7.395, 7.03], [6.386, 3.879, 0.124], [1.683, 5.643, 9.95]], "Zn": [[5.692, 9.798, 8.598], [8.123, 1.496, 8.975], [0.75, 4.994, 6.514]]}}, "structure_relaxed_by_dft": {"cubic_cell_side_angstrom": 10.741, "positions_angstrom": {"Ga": [[9.35, 5.96, 8.543], [6.572, 6.421, 2.106], [1.043, 6.928, 4.234], [8.851, 9.295, 1.632], [1.431, 9.827, 6.273], [7.424, 1.067, 0.896]], "O": [[2.656, 6.503, 3.336], [1.183, 4.792, 4.512], [0.205, 1.854, 1.607], [5.129, 3.076, 1.595], [3.014, 1.427, 0.552], [6.019, 5.969, 6.751], [8.293, 7.797, 6.111], [5.444, 1.618, 4.54], [8.164, 2.736, 0.238], [4.992, 7.524, 1.933], [2.456, 7.599, 10.13], [10.469, 1.845, 4.29], [0.099, 6.681, 5.841], [0.584, 0.418, 7.17], [8.092, 2.608, 7.452], [6.661, 9.639, 5.487], [9.501, 4.251, 4.425], [1.833, 0.268, 3.233], [7.969, 7.139, 8.814], [1.382, 3.728, 10.68], [10.142, 6.9, 3.282], [9.892, 9.105, 8.178], [5.338, 8.112, 7.723], [0.374, 6.644, 8.702], [5.009, 4.814, 3.874], [8.795, 5.21, 6.912], [3.063, 3.111, 5.773], [6.255, 1.556, 10.187], [9.936, 8.143, 10.703], [1.675, 4.415, 8.24], [4.987, 10.126, 3.106], [10.141, 2.032, 9.359], [2.103, 8.635, 7.574], [10.428, 9.619, 5.398], [9.58, 5.127, 10.233], [1.009, 6.376, 1.04], [7.36, 1.735, 2.714], [4.349, 8.016, 5.216], [8.35, 0.767, 5.44], [6.033, 5.882, 0.241], [7.642, 10.323, 8.196], [4.949, 0.612, 7.799], [4.374, 10.152, 10.172], [7.177, 4.629, 2.073], [6.385, 8.556, 10.169], [8.721, 10.569, 0.112], [4.318, 3.405, 9.847], [8.103, 7.479, 1.549], [8.628, 10.003, 3.36], [3.104, 10.683, 5.647], [7.184, 6.634, 4.035], [6.789, 4.641, 8.99], [0.029, 3.18, 6.672], [2.963, 9.145, 1.762], [10.059, 4.394, 1.857], [3.005, 5.646, 6.212], [7.252, 3.527, 5.139], [3.337, 5.376, 0.54], [3.997, 5.994, 8.583], [10.724, 9.694, 1.978], [1.257, 10.403, 10.038], [2.405, 3.408, 2.798], [2.868, 2.033, 8.183], [5.208, 3.176, 7.168], [1.799, 8.6, 4.733], [6.865, 10.149, 1.655]], "Sn": [[4.262, 1.528, 6.165], [6.25, 3.343, 3.39], [3.286, 9.602, 3.91], [0.357, 3.436, 3.25], [6.938, 4.2, 7.028], [5.147, 9.35, 1.082], [3.192, 3.403, 0.958], [0.831, 8.617, 9.291], [1.492, 0.174, 1.184], [8.392, 8.968, 9.578], [6.31, 7.634, 5.587], [3.583, 4.137, 7.722], [0.884, 2.085, 8.071], [8.709, 9.764, 6.478], [9.792, 6.37, 1.269], [2.925, 7.116, 1.45], [6.012, 6.617, 9.097], [10.528, 10.679, 3.726], [6.813, 0.144, 3.908], [9.095, 2.642, 5.667], [10.143, 3.198, 0.229], [9.053, 6.198, 4.969], [3.156, 4.644, 4.35], [4.266, 1.336, 9.594], [3.569, 7.39, 7.014], [6.375, 3.871, 0.119], [1.688, 5.633, 9.935]], "Zn": [[5.672, 9.779, 8.577], [8.105, 1.48, 8.961], [0.747, 4.991, 6.517]]}}, "run_times": ["r²SCAN response to a field in our DFT code, 4 runs (97 to 102 atoms): 26 to 32 s each on one H100."]}